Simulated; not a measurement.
{"formula": "SmPtGe", "space_group": "Pnma", "property": "plasma frequency and Fermi velocity", "method": {"name": "r²SCAN", "program": "Our DFT code and BoltzTraP2 26.3.1", "known_error": "In our tests on 28 metals, its plasma frequencies missed the measured ones by 13% in the median and were mostly too high, most of all in the magnets Fe and FeSn, at 1.7 and 2.6 times the measured."}, "notes": ["BoltzTraP2 interpolated the bands from 1001 irreducible k-points. The sums over the Fermi surface are at 300 K, without spin–orbit coupling. The plasma frequency is Drude's, unscreened. All electrons are taken to have one mean free path λ, which isn't calculated. Correlations that make electrons heavier are left out.", "The remaining notes are on the crystal's structure and ground state.", "Sm is calculated as trivalent, with its 4f electrons held in the core, so their moment and levels are left out. Its PAW file is pslibrary's, regenerated with an added f projector that was set by agreement with VASP.", "The ground state's values with spin–orbit coupling are our DFT code's without it, plus the changes that VASP finds in r²SCAN, since our DFT code can't add it with our PAW files that hold 4f electrons in the core."], "structure": {"cell": {"a": 7.199, "b": 4.402, "c": 7.633}, "sites": [["Sm", "4c", 0.0041, 0.25, 0.2046], ["Pt", "4c", 0.2962, 0.25, 0.9159], ["Ge", "4c", 0.189, 0.25, 0.5876]], "relaxed_in": "r²SCAN", "starting_structure": "a calculated one from the Materials Project"}, "values": {"plasma_frequency_eV": 3.72, "rms_fermi_velocity_1e5_m_per_s": 4.77, "resistivity_times_mean_free_path_1e-16_ohm_m2": 18.2, "lowest_plasma_frequency_eV": 3.11, "highest_plasma_frequency_eV": 4.59, "resistivity_times_mean_free_path_along_best_axis_1e-16_ohm_m2": 11.9, "resistivity_times_mean_free_path_along_worst_axis_1e-16_ohm_m2": 26.9}, "ground_state": {"method": "r²SCAN", "program": "our DFT code", "energy_above_hull_meV_per_atom": 16, "magnetic_order_without_4f_moments": "none"}, "notes_on_the_results": {"notes": ["The plasma frequency is 4.59 eV along b, 3.28 along a and 3.11 along c, with a root mean square of 3.72. On their own k-mesh, these sums have 0.47 states per eV and atom at the Fermi level.", "The resistivity times λ is 11.9 × 10⁻¹⁶ Ω m² along b, 22.9 along a and 26.9 along c, with a harmonic mean of 18.2.", "The remaining notes are on the crystal's structure and ground state.", "The crystal lies 16 meV per atom above another structure of this formula, one from the Materials Project in space group Pmmn."]}, "run_times": {"this_property": ["Our DFT code, r²SCAN single point with band energies, 7 runs (12 atoms, 180 k-points): from 14 s (bands at 69 k-points) to 37 s (bands at 1,001 k-points) on 16 vCPUs (AMD EPYC), summing to 2.6 min.", "BoltzTraP2, band interpolation and Boltzmann transport, 4 runs (12 atoms, 6 bands): from 4 s (69 irreducible k-points) to 9 s (1,001 irreducible k-points) on 4 vCPUs (AMD EPYC), summing to 22 s.", "Together these used 43 vCPU-minutes."]}}